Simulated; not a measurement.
{"formula": "MnTa2O6", "space_group": "P-31m", "property": "electric field gradients and quadrupole couplings", "method": {"name": "r²SCAN+U (U = 1.7 eV on Mn)", "program": "dft", "known_error": "In our tests on 74 crystals, none a known magnet or with a U, 83 quadrupole couplings lay typically 10% from the measured ones, but small ones can be far off, and in four salts with nearly degenerate d orbitals Fe's Mössbauer splittings were mostly 1.6 to 3 times too large."}, "notes": ["The gradients are for atoms at rest. Vzz is the tensor's principal value of largest size. A coupling is the size of eQVzz/h, for the isotope's tabulated quadrupole moment Q (Stone, IAEA, INDC(NDS)-0833, 2021).", "Spin–orbit coupling is left out, which can move the gradients at and beside Ta. In our tests it moved some heavy elements' by next to nothing, and Bi's in Bi₂Se₃ by over half.", "The gradients are those of the magnetic state, whose order, uneven filling of the orbitals or slight distortion can give a site a gradient or an asymmetry that the structure's symmetry forbids. Where it makes a site's atoms differ, the largest is given. An NQR line leaves out the hyperfine field of that order, which would split it.", "The remaining notes are on the crystal's structure and ground state.", "In our tests on oxides of divalent Mn or Ni, the gap in r²SCAN with a U was mostly too narrow, by up to 1.8 eV.", "r²SCAN+U can choose the wrong magnetic order, or give one to a crystal that really has none."], "structure": {"cell": {"a": 5.224, "c": 4.606}, "sites": [["Mn", "1a", 0, 0, 0], ["Ta", "2d", "1/3", "2/3", 0.5], ["O", "6k", 0.3571, 0, 0.2702]], "relaxed_in": "r²SCAN+U (U = 1.7 eV on Mn)", "starting_structure": "a calculated one from the Alexandria database"}, "values": {"sites": {"Mn": {"Vzz_1e21_V_per_m2": 0.64, "asymmetry": 0.0, "Vzz_axis": "along c", "isotope": "55Mn", "quadrupole_coupling_size_MHz": 5.08, "highest_NQR_line_MHz": 1.52}, "Ta": {"Vzz_1e21_V_per_m2": 13.5, "asymmetry": 0.0, "isotope": "181Ta", "quadrupole_coupling_size_MHz": 1037, "highest_NQR_line_MHz": 222}, "O": {"Vzz_1e21_V_per_m2": 2.42, "asymmetry": 0.46, "isotope": "17O", "quadrupole_coupling_size_MHz": 1.5, "highest_NQR_line_MHz": 0.433}}}, "ground_state": {"method": "r²SCAN+U", "program": "dft", "energy_above_hull_meV_per_atom": 63, "magnetic_order": "antiferromagnetic"}, "notes_on_the_results": {"notes": ["By Löwdin's projections, Mn's d orbitals hold 5.16 electrons, and dxy + dx²−y² − (dxz + dyz)/2 − dz² is 0.00, with z along the axis of Vzz. These counts move charge from anions to cations, so they compare only between sites with like neighbours, and to about 0.03 electron. A positive imbalance makes Vzz more positive, but uneven p orbitals, which aren't counted, often outweigh it.", "The remaining notes are on the crystal's structure and ground state.", "The crystal lies 63 meV per atom above another structure of this formula, a measured one (COD 8103683) in space group Pbcn."]}, "run_times": {"this_property": ["r²SCAN+U single point with electric field gradients (18 atoms, 196 k-points, spin-polarised): 5 s on 16 vCPUs (AMD EPYC).", "r²SCAN+U single point (18 atoms, 196 k-points, spin-polarised): 6 s on 16 vCPUs (AMD EPYC).", "Together these used 2.9 vCPU-minutes."]}}